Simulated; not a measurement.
{"formula": "Ag2B2SeS3", "space_group": "C2", "property": "Seebeck coefficient against doping and temperature", "of": {"carriers": "holes"}, "method": {"name": "Boltzmann equation at a constant relaxation time, on r²SCAN's bands with spin–orbit coupling", "program": "The DFT code and BoltzTraP2 26.3.1", "known_error": "In our only tests with gaps over 1 eV in r²SCAN, on three oxides and TiCoSb, whose gaps reach 2.2 eV, it fell short of all 14 measured coefficients, typically by a third."}, "notes": ["BoltzTraP2 interpolated the bands from 413 k-points that symmetry leaves distinct, and misses further points near the edges by about 3 meV.", "Each mass is that of one parabolic band with as many holes and the same conductivity or Seebeck coefficient.", "The values without an axis are for grains of all orientations side by side. In so low a symmetry the axes are the conductivity's principal ones, which are found anew at each doping and temperature.", "While one sign of carrier conducts, the coefficient depends on how the relaxation time changes with energy, and not on its length. The second set of values has scattering in proportion to the density of states, which in doped crystals missed measurements by more, nearly always falling short, and sometimes had the wrong sign.", "Doping only moves the Fermi level in the static crystal's bands, which is crude at 10²¹ per cm³. Phonon drag and polarons are left out, and whether the crystal can be so doped or so heated isn't calculated.", "The remaining notes are on the crystal's structure and ground state.", "r²SCAN puts Cu's and Ag's filled d levels too high, so such a compound's gap is typically 0.6 to 1.1 eV too narrow, and can close."], "caution": "Some of these results are doubtful; see the notes after them.", "values": {"net_doping_per_cm3": [1e+18, 1e+19, 1e+20, 1e+21], "seebeck_coefficient_microvolt_per_K": {"300 K": [519, 330, 192, 102], "600 K": [710, 513, 326, 166], "900 K": [785, 586, 391, 207]}, "seebeck_coefficient_with_scattering_by_density_of_states_microvolt_per_K": {"300 K": [396, 207, 60, 40], "600 K": [546, 349, 169, 69], "900 K": [643, 446, 255, 109]}, "seebeck_coefficient_by_axis_microvolt_per_K": {"best conducting": {"300 K": [499, 307, 160, 111], "600 K": [734, 537, 348, 174], "900 K": [798, 599, 403, 213]}, "second": {"300 K": [529, 340, 202, 104], "600 K": [718, 521, 333, 168], "900 K": [789, 591, 395, 209]}, "third": {"300 K": [537, 351, 219, 83], "600 K": [669, 472, 286, 147], "900 K": [756, 558, 364, 191]}}, "conductivity_over_relaxation_time_1e18_per_ohm_m_s": {"300 K": [0.028, 0.28, 2.5, 22], "600 K": [0.023, 0.23, 2.2, 20], "900 K": [0.02, 0.2, 1.9, 18]}, "conductivity_over_relaxation_time_by_axis_1e18_per_ohm_m_s": {"best conducting": {"300 K": [0.033, 0.33, 2.7, 27], "600 K": [0.025, 0.25, 2.5, 25], "900 K": [0.024, 0.24, 2.4, 23]}, "second": {"300 K": [0.027, 0.27, 2.5, 24], "600 K": [0.024, 0.24, 2.4, 22], "900 K": [0.021, 0.21, 2.1, 20]}, "third": {"300 K": [0.024, 0.24, 2.3, 14], "600 K": [0.019, 0.19, 1.8, 13], "900 K": [0.014, 0.14, 1.4, 12]}}, "fermi_level_below_the_valence_band_top_eV": {"300 K": [-0.08, -0.02, 0.06, 0.18], "600 K": [-0.25, -0.13, -0.01, 0.15], "900 K": [-0.46, -0.28, -0.1, 0.1]}, "conductivity_mass_in_electron_masses": {"300 K": [0.99, 1.0, 1.1, 1.3], "600 K": [1.2, 1.2, 1.3, 1.4], "900 K": [1.4, 1.4, 1.5, 1.6]}, "seebeck_mass_in_electron_masses": {"300 K": [1.2, 1.3, 1.9, 3.7], "600 K": [2.7, 2.7, 2.9, 3.5], "900 K": [3.2, 3.2, 3.2, 3.4]}, "highest_power_factor_over_relaxation_time_1e10_W_per_m_K2_s": {"300 K": 23, "600 K": 56, "900 K": 77}, "doping_at_that_power_factor_per_cm3": {"300 K": 1e+21, "600 K": 1e+21, "900 K": 1e+21}, "seebeck_coefficient_at_that_power_factor_microvolt_per_K": {"300 K": 102, "600 K": 166, "900 K": 207}, "gap_of_these_bands_eV": 2.13}, "structure": {"cell": {"a": 10.075, "b": 5.472, "c": 5.699, "beta": 121.21}, "sites": [["Ag", "4c", 0.1391, 0, 0.8991], ["B", "4c", 0.1289, 0.463, 0.3893], ["Se", "2a", 0, 0.6348, 0], ["S", "2b", 0, 0.296, 0.5], ["S", "4c", 0.2593, 0.2235, 0.3529]], "relaxed_in": "r²SCAN", "starting_structure": "a guess, made by putting other elements into a known structure and scaling its cell"}, "ground_state": {"method": "r²SCAN", "program": "dft", "energy_above_hull_meV_per_atom": 83, "magnetic_order": "none"}, "notes_on_the_results": {"notes": ["The bands have a gap of 2.13 eV, against a gap of 2.17 eV without spin–orbit coupling.", "Within 0.3 eV of their top, the valence bands have maxima at a point near k = (0.88, 0, −0.43) (2 valleys, in one spin–orbit branch), at a point near k = (0.69, 0, −0.67) (2 valleys, in one spin–orbit branch, 0.10 eV lower), at the zone-boundary point k = (0.5, 0.5, 0) (2 valleys, 0.10 eV lower), at a point near k = (0, 0.64, 0) (2 valleys, 0.14 eV lower) and further off at other points. Here k is in the reciprocal axes of the conventional cell. Valleys with a barrier of under 15 meV between them count as one. Where the coupling parts the spins, a valley that is named for a point may lie beside it.", "The highest power factor is sought among the dopings of 10¹⁷ to 10²¹ per cm³ that give the coefficient the carriers' own sign, and leave the Fermi level within 0.5 eV of the gap. At 300, 600 and 900 K it is still rising at one of those limits."]}, "run_times": {"this_property": ["r²SCAN+SOC single point with band energies, 3 runs (8 atoms, 72 k-points): from 13 s (bands at 69 k-points) to 37 s (bands at 296 k-points) on 16 vCPUs (AMD EPYC), summing to 69 s.", "BoltzTraP2, band interpolation and Boltzmann transport (8 atoms, 12 bands, 413 irreducible k-points): 11 s on 4 vCPUs (AMD EPYC).", "BoltzTraP2, band interpolation and search for valleys (8 atoms, 12 bands, 413 irreducible k-points): 5 s on 4 vCPUs (AMD EPYC).", "Together these used 19 vCPU-minutes."]}}